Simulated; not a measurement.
{"formula": "MgCr2O4", "space_group": "Fd-3m", "property": "infrared spectrum", "method": {"name": "PBEsol+U (U = 2.8 eV on Cr), from the harmonic vibrations at Γ and the Born charges", "program": "dft", "known_error": "In our tests of r²SCAN on 200 measured infrared and Raman lines of 41 crystals, half of the frequencies were within 1.6% and nine in ten within 7%, soft ones worst, but no intensity was compared with a measurement; none of those tests was in PBEsol+U."}, "notes": ["By symmetry, the optical modes are A1g + Eg + 3T2g, seen in Raman spectra alone; 4T1u, seen in infrared spectra alone; and 2A2u + 2Eu + T1g + 2T2u, seen in neither.", "The magnetic order has less symmetry than the atoms, and the modes are averaged over its domains, so any splitting that it causes is left out.", "The lines are at their harmonic, transverse frequencies. Stability away from Γ wasn't calculated. Only some are described one by one, mostly the strongest. Intensities are areas, averaged over directions and for a mole of the formula as it's written. A relative one has the largest as 100, and is null where symmetry forbids the line. Only the main shares of the kinetic energy are given. A line with no motion named may still stretch bonds.", "The remaining notes are on the crystal's structure and ground state.", "In our tests on oxides, the gap in r²SCAN with a U missed measured ones by 0.5 eV on average, and was about as often too wide as too narrow.", "r²SCAN+U can choose the wrong magnetic order, or give one to a crystal that really has none."], "caution": "The crystal's structure or ground state is in some doubt; see the notes after the results.", "structure": {"origin_choice": 2, "cell": {"a": 8.346}, "sites": [["Mg", "8a", 0.125, 0.125, 0.125], ["Cr", "16d", 0.5, 0.5, 0.5], ["O", "32e", 0.261, 0.261, 0.261]], "relaxed_in": "r²SCAN+U (U = 1 eV on Cr)", "starting_structure": "a measured one from the Crystallography Open Database"}, "values": {"infrared_active_lines": 4, "strongest_line_cm-1": 474, "its_intensity_km_per_mol": 2980, "total_intensity_km_per_mol": 4495, "highest_polar_longitudinal_frequency_cm-1": 711, "lines": [{"frequency_cm-1": 203, "symmetry": "T2u", "relative_intensity": null, "raman_active": false, "kinetic_energy": "Cr 76%, O 24%"}, {"frequency_cm-1": 239, "symmetry": "T1u", "relative_intensity": 3, "raman_active": false, "kinetic_energy": "Cr 43%, Mg 35%, O 22%"}, {"frequency_cm-1": 414, "symmetry": "T1u", "relative_intensity": 14, "raman_active": false, "kinetic_energy": "Cr 52%, Mg 46%"}, {"frequency_cm-1": 474, "symmetry": "T1u", "relative_intensity": 100, "raman_active": false, "kinetic_energy": "O 66%, Cr 34%", "motion": "stretches Cr–O"}, {"frequency_cm-1": 615, "symmetry": "T1u", "relative_intensity": 34, "raman_active": false, "kinetic_energy": "O 77%, Cr 18%", "motion": "stretches Cr–O and Mg–O"}, {"frequency_cm-1": 661, "symmetry": "A1g", "relative_intensity": null, "raman_active": true, "kinetic_energy": "O 100%"}], "all_absorbing_lines_cm-1": [239, 414, 474, 615], "their_relative_intensities": [3, 14, 100, 34]}, "ground_state": {"method": "r²SCAN+U", "program": "dft", "energy_above_hull_meV_per_atom": 0, "magnetic_order": "antiferromagnetic"}, "notes_on_the_results": {"notes": ["Perturbation theory here doesn't take r²SCAN+U with spin, so the crystal was relaxed again in PBEsol+U, with a U of 2.8 eV on Cr. These results are for that crystal, and the structure that is given is the one from which it began. The new cell is 0.2% smaller, and its gap on the k-mesh is 2.88 eV.", "The Born charges, as means over directions and each element's atoms, are 2.23 for Mg, 2.83 for Cr and −1.97 for O. A flat surface's strongest phonon polariton, at which the permittivity is −1, lies at 688 cm⁻¹.", "The remaining notes are on the crystal's structure and ground state.", "In its magnetic order, a distortion strains the crystal by up to 0.3% and shifts atoms by up to 0.01 Å, which is averaged out in the structure that is given."]}, "run_times": {"this_property": ["PBEsol+U single point, 2 runs (28 atoms, spin-polarised): 24 s (36 k-points) and 91 s (150 k-points) on 4 vCPUs (AMD EPYC).", "PBEsol+U relaxation (28 atoms, 36 k-points, spin-polarised, 4 steps): 61 s on 16 vCPUs (AMD EPYC).", "PBEsol+U single point with band energies, 3 runs (28 atoms, 150 k-points, spin-polarised): from 38 s (bands at 19 k-points) to 81 s (bands at 34 k-points) on 16 vCPUs, summing to 3.1 min.", "PBEsol+U DFPT Γ-point phonons, permittivity and Born charges with their ground state (28 atoms, 64 k-points, spin-polarised): 22 min on 16 vCPUs (AMD EPYC).", "Together these used 7.0 vCPU-hours."]}}